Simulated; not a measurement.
{"material": "amorphous Al₇₁Y₁₈Si₆P₅ oxide", "family": "silicate glasses and oxynitrides", "design": {"base": "Al", "second": "Si", "second_percent": 6, "third": "P", "third_percent": 5, "fourth": "Y", "fourth_percent": 18, "nitrogen": 0}, "nominal_atomic_percent": {"Al": 27.52, "O": 61.24, "P": 1.94, "Si": 2.33, "Y": 6.98}, "method": "One cell of this glass, which learned potentials quenched from the melt and DFT then relaxed. One cell's values scatter about the glass's. Springs kept the hot anions from pairing. So fast a quench leaves more disorder than a real glass has, and the composition may really crystallise or unmix. VASP then calculated the cells in r²SCAN+rVV10 at one k-point, without spin. A cell counts as relaxed if no force is over 0.15 eV/Å. A learned potential proposes how the ions follow a strain or a field, and directions in which it slides are pinned. That can leave one cell's modulus a fifth too high. The moduli are Voigt's averages, an upper bound. Neighbours are counted within 1.32 times the cation's usual distance to its three nearest anions, and their means are over the cations. The mean bond length averages each kind of bond's median. The formation energy is from the elements' crystals and molecules, whose runs had their own cutoff and k-meshes, with no correction. The electrons' responses are plain r²SCAN's. The spectrum is of independent electrons on a finer mesh, with the empty bands raised by HSE06's shift. Tauc's line is fitted where α is 30,000 to 200,000 per cm, and no gap is given where it ends well below the cells' lowest transitions. The index is at 633 nm, from ε∞ in a finite field, with that spectrum's dispersion.", "check_against_measurements": {"summary": "Against measurements on dense films and bulk glasses of oxides and oxynitrides, this method's mean error, and its root-mean-square error in a change, were: density 1% low and 5% (45 cases); Young's modulus 18% low and 21% (29 cases); index 1% high and 3% (34 cases); dielectric constant κ 3% low and 37% (76 cases); Tauc gap 13% low and 23% (31 cases, and 1 with no value). Over amorphous materials of all sorts, they were 1% high and 2% for 50 bond lengths, and 1% high and 13% for 53 coordination numbers. No formation energy or thermal conductivity was compared.", "properties": {"density": {"bar": "met", "least_change_taken_as_resolved": "12%"}, "Young's modulus": {"bar": "missed, with an error in a change of 21% (23% among films), against a bar of 11% and 64% for predicting no change", "least_change_taken_as_resolved": "26%"}, "refractive index": {"bar": "missed, with an error in a change of 4.1% among films, against a bar of 3.5% and 19% for predicting no change", "least_change_taken_as_resolved": "7%"}, "dielectric constant κ": {"bar": "missed, with an error in a change of 37% (45% among films), against a bar of 15% and 90% for predicting no change", "least_change_taken_as_resolved": "57%"}, "Tauc gap": {"bar": "missed, with an error in a change of 23%, against a bar of 9% and 39% for predicting no change", "least_change_taken_as_resolved": "26%"}, "mean bond length": {"bar": "missed, with an error in a change of 2.7% among films, against a bar of 2% and 22% for predicting no change", "least_change_taken_as_resolved": "4%"}, "mean coordination number": {"bar": "missed, with an error in a change of 13% (15% among films), against a bar of 10% and 69% for predicting no change", "least_change_taken_as_resolved": "17%"}}}, "atoms_in_the_cell": {"Al": 29, "O": 63, "P": 2, "Si": 2, "Y": 7}, "density_g_per_cm3": 3.579, "youngs_modulus_gpa": 122.414, "mean_coordination": 4.8, "mean_bond_length_angstrom": 1.904, "formation_energy_ev_per_atom": -3.283, "static_dielectric_constant": 10.497, "refractive_index": 1.727, "tauc_gap_ev": 6.251, "bulk_modulus_gpa": 108.299, "shear_modulus_gpa": 46.665, "electronic_dielectric_constant": 2.934, "hse06_gap_between_levels_at_gamma_ev": 5.647, "failures": [], "structure_from_the_learned_potential": {"cubic_cell_side_angstrom": 10.545, "positions_angstrom": {"Al": [[7.646, 9.941, 8.226], [1.636, 0.214, 10.535], [8.506, 3.516, 1.245], [0.87, 4.256, 9.137], [3.87, 1.632, 1.001], [2.726, 10.346, 6.123], [4.832, 9.585, 0.993], [1.966, 6.492, 7.649], [8.024, 2.665, 6.774], [4.573, 8.645, 8.241], [9.698, 10.094, 3.156], [3.813, 7.447, 5.419], [7.311, 0.393, 0.698], [8.094, 8.367, 1.732], [9.411, 7.464, 7.635], [2.669, 9.855, 3.184], [6.827, 5.519, 2.993], [3.25, 2.243, 4.009], [5.08, 3.014, 6.67], [2.739, 7.782, 10.152], [0.582, 9.394, 8.279], [3.201, 1.323, 8.261], [9.575, 1.47, 8.966], [8.811, 4.775, 8.881], [1.136, 5.712, 2.729], [1.486, 4.569, 5.644], [3.656, 7.049, 2.518], [4.429, 4.719, 4.526], [8.26, 7.55, 4.655]], "O": [[10.082, 1.376, 3.364], [6.54, 2.683, 7.631], [1.065, 9.634, 6.522], [1.762, 2.348, 2.712], [4.335, 1.897, 2.675], [2.907, 0.01, 1.438], [8.506, 4.368, 7.139], [9.027, 7.62, 0.346], [4.35, 8.631, 10.135], [3.222, 7.217, 8.552], [0.576, 7.514, 7.979], [0.428, 0.885, 1.116], [5.125, 4.723, 6.142], [4.134, 8.75, 2.443], [4.376, 6.474, 4.066], [8.019, 0.609, 9.537], [0.266, 3.305, 5.532], [2.834, 1.42, 9.982], [8.607, 10.131, 1.778], [1.383, 4.816, 7.512], [6.631, 0.216, 4.128], [3.831, 10.194, 7.608], [1.986, 7.229, 3.034], [6.965, 6.867, 1.916], [2.376, 6.505, 5.939], [7.091, 8.633, 5.31], [4.907, 7.696, 6.709], [2.503, 4.781, 2.204], [5.386, 0.708, 0.518], [7.85, 4.344, 10.333], [0.53, 5.546, 4.389], [10.22, 5.799, 1.796], [7.136, 0.128, 6.653], [10.255, 5.566, 9.661], [0.847, 9.616, 3.416], [0.389, 0.447, 9.124], [9.415, 7.175, 5.903], [2.861, 3.918, 4.734], [8.198, 6.506, 8.449], [2.115, 1.378, 6.899], [2.619, 0.664, 4.496], [4.274, 3.493, 0.612], [3.899, 6.314, 0.843], [5.507, 4.403, 3.203], [6.416, 8.71, 8.555], [1.295, 7.154, 0.374], [5.767, 5.503, 8.947], [4.788, 2.345, 5.102], [7.396, 6.039, 4.618], [8.964, 10.255, 4.918], [10.205, 3.164, 1.6], [6.641, 9.145, 0.856], [2.239, 4.565, 10.08], [7.864, 2.716, 5.059], [8.036, 4.261, 2.754], [9.084, 8.198, 3.279], [10.008, 3.178, 9.197], [3.033, 8.921, 4.935], [1.829, 9.243, 9.627], [9.228, 9.158, 8.036], [9.247, 1.52, 7.254], [4.154, 2.761, 8.123], [7.475, 2.081, 1.307]], "P": [[7.418, 10.149, 5.242], [0.402, 1.964, 2.201]], "Si": [[10.333, 6.618, 0.417], [3.228, 4.749, 0.774]], "Y": [[5.818, 3.448, 9.583], [6.652, 7.072, 10.182], [0.842, 7.916, 4.843], [6.456, 6.166, 6.973], [9.125, 4.461, 4.759], [0.223, 1.203, 5.686], [6.406, 2.328, 3.404]]}}, "structure_relaxed_by_dft": {"cubic_cell_side_angstrom": 10.55, "positions_angstrom": {"Al": [[7.648, 9.945, 8.231], [1.629, 0.22, 10.531], [8.508, 3.512, 1.245], [0.875, 4.255, 9.137], [3.866, 1.634, 0.999], [2.728, 10.355, 6.124], [4.831, 9.597, 0.993], [1.97, 6.484, 7.654], [8.038, 2.676, 6.777], [4.581, 8.645, 8.246], [9.688, 10.091, 3.164], [3.822, 7.455, 5.431], [7.316, 0.391, 0.694], [8.101, 8.369, 1.725], [9.417, 7.467, 7.645], [2.664, 9.856, 3.185], [6.828, 5.521, 2.992], [3.252, 2.237, 4.018], [5.094, 3.007, 6.673], [2.728, 7.808, 10.141], [0.577, 9.405, 8.278], [3.203, 1.323, 8.263], [9.578, 1.475, 8.969], [8.818, 4.782, 8.887], [1.136, 5.726, 2.731], [1.491, 4.574, 5.637], [3.679, 7.064, 2.526], [4.432, 4.731, 4.527], [8.255, 7.548, 4.656]], "O": [[10.082, 1.363, 3.358], [6.559, 2.696, 7.639], [1.066, 9.643, 6.523], [1.755, 2.336, 2.721], [4.329, 1.887, 2.676], [2.9, 0.006, 1.43], [8.527, 4.378, 7.142], [9.043, 7.634, 0.341], [4.349, 8.631, 10.146], [3.223, 7.226, 8.553], [0.584, 7.519, 7.971], [0.433, 0.894, 1.108], [5.136, 4.714, 6.14], [4.143, 8.768, 2.451], [4.386, 6.487, 4.076], [8.022, 0.615, 9.537], [0.274, 3.301, 5.509], [2.832, 1.425, 9.986], [8.613, 10.137, 1.774], [1.368, 4.815, 7.503], [6.618, 0.217, 4.144], [3.829, 10.196, 7.616], [2.008, 7.23, 3.046], [6.975, 6.866, 1.908], [2.389, 6.5, 5.944], [7.089, 8.633, 5.312], [4.918, 7.693, 6.721], [2.468, 4.764, 2.187], [5.384, 0.713, 0.509], [7.859, 4.336, 10.336], [0.531, 5.559, 4.394], [10.224, 5.811, 1.796], [7.134, 0.12, 6.661], [10.269, 5.573, 9.662], [0.838, 9.612, 3.421], [0.389, 0.455, 9.12], [9.412, 7.192, 5.908], [2.868, 3.921, 4.729], [8.2, 6.509, 8.46], [2.12, 1.384, 6.9], [2.61, 0.66, 4.497], [4.266, 3.486, 0.614], [3.934, 6.298, 0.876], [5.502, 4.407, 3.2], [6.418, 8.717, 8.571], [1.311, 7.161, 0.381], [5.771, 5.49, 8.957], [4.788, 2.332, 5.11], [7.395, 6.036, 4.615], [8.953, 10.263, 4.918], [10.207, 3.161, 1.614], [6.64, 9.157, 0.863], [2.253, 4.593, 10.064], [7.86, 2.723, 5.063], [8.034, 4.262, 2.748], [9.076, 8.205, 3.28], [10.015, 3.181, 9.208], [3.038, 8.927, 4.947], [1.821, 9.255, 9.626], [9.232, 9.163, 8.044], [9.253, 1.526, 7.257], [4.169, 2.751, 8.127], [7.478, 2.076, 1.308]], "P": [[7.411, 10.147, 5.25], [0.399, 1.958, 2.203]], "Si": [[10.345, 6.629, 0.413], [3.229, 4.753, 0.776]], "Y": [[5.821, 3.433, 9.595], [6.641, 7.066, 10.19], [0.841, 7.921, 4.856], [6.466, 6.16, 6.98], [9.131, 4.457, 4.751], [0.223, 1.201, 5.683], [6.395, 2.321, 3.409]]}}, "run_times": ["melt and quench on the learned potential PET-MAD-S 1.6 (with VASP's single points, to correct its pressure), 6 runs (98 to 103 atoms): 6,250 to 6,791 s each on 4 vCPUs (AMD EPYC).", "r²SCAN+rVV10 relaxation in VASP, 6 runs (98 to 103 atoms): 202 to 364 s each on 16 vCPUs (AMD EPYC, Intel Xeon).", "r²SCAN response to a field in VASP, 4 runs (98 to 103 atoms): 672 to 1,595 s each on 16 vCPUs (AMD EPYC, Intel Xeon).", "r²SCAN+rVV10 force constants in VASP, 4 runs (98 to 103 atoms): 550 to 657 s each on 16 vCPUs (AMD EPYC, Intel Xeon).", "r²SCAN+rVV10 elastic constants in VASP, 6 runs (98 to 103 atoms): 742 to 1,019 s each on 16 vCPUs (AMD EPYC, Intel Xeon).", "HSE06 levels in VASP, 4 runs (98 to 103 atoms): 138 to 276 s each on 16 vCPUs (AMD EPYC).", "r²SCAN optical spectrum in VASP, 4 runs (98 to 103 atoms): 459 to 659 s each on 16 vCPUs (AMD EPYC, Intel Xeon)."]}